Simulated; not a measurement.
{"formula": "CuSO3", "space_group": "C2/m", "property": "band gap and magnetic moments under pressure", "method": {"name": "r²SCAN+rVV10, from cells of slightly less and more volume with the shape and atoms relaxed, at 0 K", "program": "dft", "known_error": "In our tests of r²SCAN on nine mostly stiff crystals without moments, the gap's dE/d ln V was on average 1.0 eV from the measured one and its dE/dP 7 meV per GPa, though a soft crystal's error per GPa can be many times that, and those tests say nothing of a magnet's slopes."}, "notes": ["Its molecules, chains or layers are only weakly bound to one another, so the modulus, and any slope per GPa, is rough.", "The remaining notes are on the crystal's structure and ground state.", "r²SCAN binds monovalent Cu in oxides too weakly against divalent Cu and the metal, by about 0.1 eV for each Cu atom in our test against measurement. So it makes Cu₂O unstable against CuO and Cu, though the real one is stable.", "Without a U, the gap in r²SCAN+rVV10 of a compound with moments on an open d shell can be several times too narrow.", "r²SCAN+rVV10 can choose the wrong magnetic order, or give one to a crystal that really has none."], "caution": "Some of these results are doubtful; see the notes after them.", "values": {"gap_slope_with_pressure_meV_per_GPa": 17.4, "gap_slope_with_log_volume_eV": -0.43, "least_direct_gap_slope_with_log_volume_eV": -0.22, "log_moment_slope_with_log_volume": -0.05, "hydrostatic_bulk_modulus_GPa": 24.5}, "structure": {"cell": {"a": 6.295, "b": 6.989, "c": 6.682, "beta": 116.52}, "sites": [["Cu", "4e", 0.25, 0.25, 0], ["S", "4i", 0.1776, 0, 0.3293], ["O", "4i", 0.2676, 0, 0.1384], ["O", "8j", 0.0236, 0.1781, 0.2715]], "relaxed_in": "r²SCAN+rVV10", "starting_structure": "a calculated one from the Alexandria database"}, "ground_state": {"method": "r²SCAN+rVV10", "program": "dft", "energy_above_hull_meV_per_atom": 148, "band_gap_eV": 1.12, "magnetic_order": "antiferromagnetic"}, "notes_on_the_results": {"notes": ["With 2% less and more volume (steps of 0.02 in ln V), and the shape and atoms relaxed, in the same magnetic order, the pressure changes by +0.54 and −0.44 GPa, which is a bulk modulus of 24.5 GPa. Each 1% of volume changes a by 0.62%, b by −0.09% and c by 0.56%, and the angles too.", "The r²SCAN+rVV10 gap changes by +9 meV when squeezed and by −8 meV when stretched, so dE/d ln V is −0.43 eV and dE/dP is 17.4 meV per GPa.", "The least direct gap changes by +4 meV when squeezed and by −4 meV when stretched, so its dE/d ln V is −0.22 eV and its dE/dP is 9.1 meV per GPa.", "The integral of the spin density's size, which is 0.19 μB per atom, changes by +0.08% when squeezed and by −0.10% when stretched, so d ln m/d ln V is −0.05.", "A slope of under 1 eV in the volume is within the method's error, so even its sign is unsure.", "The remaining notes are on the crystal's structure and ground state.", "Another structure of this formula, one built by analogy in space group Pnma, lies 21 meV per atom below the crystal."]}, "run_times": {"this_property": ["r²SCAN+rVV10 relaxation in a fixed cell, 9 runs (20 atoms, 144 k-points, spin-polarised): from 17 s (1 step) to 45 s (6 steps) on 16 vCPUs (AMD EPYC), summing to 4.3 min.", "r²SCAN+rVV10 single point with band energies, 3 runs (20 atoms, 144 k-points, bands at 61 k-points, spin-polarised): 21 to 22 s each on 16 vCPUs (AMD EPYC), summing to 65 s.", "Together these used 86 vCPU-minutes."]}}